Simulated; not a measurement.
{"title": "First ligand exchange, on hydroxylated MgO(111), with 13.1 bridging OH per nm²: Hf(NMe₂)₄ binds at O–H and loses NMe₂ as HNMe₂", "sort": "first ligand exchange", "process": "Steps of this sort occur in a precursor's half-cycle of atomic layer deposition. These molecules and this surface are one of many combinations that were calculated for comparison, and need not be a working process.", "equation": "O–H* + Hf(NMe₂)₄ → O–Hf(NMe₂)₃* + HNMe₂", "notation": "A star marks what is bound to the surface. NMe₂ is dimethylamido.", "surface": "hydroxylated MgO(111), with 13.1 bridging OH per nm²", "molecules": ["Hf(NMe₂)₄, tetrakis(dimethylamido)hafnium (TDMAH)", "HNMe₂, dimethylamine"], "series": [{"series": "on several surfaces: Hf(NMe₂)₄ binds at X–H and loses NMe₂ as HNMe₂", "what_changes": "the surface", "here": "hydroxylated MgO(111), with 13.1 bridging OH per nm²"}, {"series": "on hydroxylated MgO(111), with 13.1 bridging OH per nm²: M(NMe₂)₄ binds at O–H and loses NMe₂ as HNMe₂", "what_changes": "the central atom M", "here": "Hf"}, {"series": "on hydroxylated MgO(111), with 13.1 bridging OH per nm²: HfL₄ binds at O–H and loses L as HL", "what_changes": "the ligand L", "here": "NMe₂"}], "method": {"slab": "The slab was cut from the bulk crystal, with 3 layers of Mg, of which the lowest is held. Both its outer planes are of OH. The cell has r²SCAN+rVV10's own lattice constants. For this record DFT relaxed all but the 36 held atoms of the slab's 108 (Mg₃₆H₂₄O₄₈), in a periodic cell of 10.28 by 10.28 Å at 120° (0.91 nm²) that is 27.5 Å high.", "dft": "Plane-wave PAW DFT in our DFT code, with a cutoff of 540 eV (around which the plane waves fade out), the Γ point alone, Gaussian smearing of 0.01 eV and a dipole correction. Each gas is one molecule in a box, at the same cutoff. Structures were converged on r²SCAN+rVV10's own forces, to 0.03 eV/Å unless a doubt says otherwise, by our optimiser, in which a learned potential only chooses the next point. Each energy is then a single point with a search for lower electronic states, magnetic ones included. The values in HSE06-D3(BJ), rev-vdW-DF2, RPBE and ωB97M-V are such single points on r²SCAN+rVV10's structures, and not those methods' own minima or saddles. RPBE has no dispersion term, so can put a state that dispersion binds, as it does a large adsorbed molecule, far too high. The values on a finer k-mesh are single points on the same structures. VASP 6.6.1 repeated r²SCAN+rVV10's single points, with its own PAW datasets and a cutoff of 600 eV.", "search": "Paths were searched with the potential PET-MAD (PET-MAD-S 1.6, learned from r²SCAN without spin), with D3(BJ) added. From 8 choices of reacting atoms it relaxed 208 poses with the bonds half made, tried to climb from 32 of them to saddles, and drove the bonds from 20 other starts, and found 40 paths, repeats included. The choices were of these sorts: at an OH bonded to three Mg, with that group's own hydrogen; at an OH bonded to three Mg, with the proton of a neighbour, an OH bonded to three Mg; at an OH bonded to three Mg, with that group's own hydrogen, from a start that also touches an OH bonded to three Mg. A second learned potential made 189 further searches for saddles and relaxed 200 poses of the adsorbed gas. The path that is given began as the second potential's proposal. 9 of the lowest paths were then tried in DFT. The record gives one that runs downhill from the gas if there is one, and otherwise the lowest, preferring those without side reactions. Each saddle has a negative curvature in DFT, and was followed down on both sides. A lower path, or another reaction altogether, may exist. Any barrier between the gas and the path's start wasn't searched for in DFT.", "zero_point_terms": "They are harmonic, from the vibrations of 16 atoms at and around the reacting bonds, with all the others held. Each is for r²SCAN+rVV10's own states, and needn't suit a method whose value is between others. None is given for a value whose free molecule isn't wholly among those atoms.", "warnings": "The optimiser's points go through the program's interface for dynamics, which can warn of a trajectory's energy whenever the search jumps to an unrelated structure. A real change of electronic state at a given structure shows against its single point, and is then listed as a doubt."}, "known_errors": ["This sort of step missed our check against measurements. Against 4 measured apparent activation energies, of silanes with silica's OH and of water with Al–CH₃, with zero-point terms added, r²SCAN+rVV10 was off by 0.27 eV on average (31% of their mean size), and too low in 2. On the same structures the error was 0.26 eV (30%) in HSE06-D3(BJ), 0.28 eV (33%) in rev-vdW-DF2, 0.48 eV (56%) in RPBE. Of 5 differences over 0.3 eV between those cases, r²SCAN+rVV10 had the right sign in 3, and was off by 0.45 eV (55%) on average. One reference was measured in supercritical CO₂, and one is our slope through two measured rates. No barrier of a metal precursor, or on a nitride, was checked. As a rough test of energies, one molecule's ligand exchanges in r²SCAN+rVV10 released this share of a whole cycle's measured heat, which includes the film's condensation: 72% for Al₂O₃.", "In 97 random steps of this kind, searched with one potential, a second search with twice the tries found a path more than 0.1 eV lower, or one with no barrier, in 16, where barriers averaged 0.9 eV. Three slower ones hadn't ended, and neither search can find a mechanism that wasn't among its routes.", "On our structures, mostly of non-metals, VASP's single points repeated 133 of r²SCAN+rVV10's barriers to 0.008 eV on average (1% of their mean size), and 159 reaction energies to 0.012 eV (1%). A finer k-mesh moved such values by under 0.01 eV on average (under 1%), and by 0.17 eV at most.", "Energies are electronic ones, extrapolated to no smearing, with no zero-point, thermal or entropy terms and no spin–orbit coupling. They hold for this slab and coverage, and the slab's size wasn't varied for this case."], "doubts": ["Some of these results are doubtful; see the notes after them."], "reacting_bonds": {"site_and_mechanism": "at an OH bonded to three Mg, with the proton of a neighbour, an OH bonded to three Mg", "bonds_to_form": ["H106–N120", "Hf109–O91"], "bonds_to_break": ["O94–H106"], "pairs_that_the_search_drew_together": ["H103–O94"], "bonds_free_to_break_or_stay": ["Hf109–N120", "O91–H103"]}, "outcome": "One saddle was found on the path.", "values": [{"quantity": "barrier", "definition": "The energy of the saddle less that of the adsorbed complex. The path itself starts 0.03 eV above the latter, and no barrier between those two was calculated.", "eV": {"r²SCAN+rVV10": 0.35, "HSE06-D3(BJ)": 0.35, "rev-vdW-DF2": 0.28, "RPBE": 0.42, "ωB97M-V": 0.44, "r²SCAN+rVV10 on a finer k-mesh": 0.28, "r²SCAN+rVV10 in VASP": 0.34}, "agreement": "The slab's 4 methods with dispersion span 0.16 eV, or 46% of r²SCAN+rVV10's value.", "zero_point_term_to_add_eV": {"r²SCAN+rVV10": -0.09}}, {"quantity": "saddle's energy from the gas", "definition": "The energy of the saddle less that of the reactants apart. It's negative where the saddle lies below the gas's level.", "eV": {"r²SCAN+rVV10": -0.72, "HSE06-D3(BJ)": -0.98, "rev-vdW-DF2": -0.55, "RPBE": 1.91, "ωB97M-V": -0.67, "r²SCAN+rVV10 on a finer k-mesh": -0.73, "r²SCAN+rVV10 in VASP": -0.78}, "agreement": "The slab's 4 methods with dispersion agree on the sign, and span 0.43 eV, or 60% of r²SCAN+rVV10's value. RPBE, without dispersion, has the opposite sign to r²SCAN+rVV10."}, {"quantity": "reverse barrier", "definition": "The energy of the saddle less that of the path's end.", "eV": {"r²SCAN+rVV10": 1.26, "HSE06-D3(BJ)": 1.24, "rev-vdW-DF2": 1.11, "RPBE": 0.93, "ωB97M-V": 1.43, "r²SCAN+rVV10 on a finer k-mesh": 1.26, "r²SCAN+rVV10 in VASP": 1.26}, "agreement": "The slab's 4 methods with dispersion span 0.32 eV, or 25% of r²SCAN+rVV10's value.", "zero_point_term_to_add_eV": {"r²SCAN+rVV10": -0.17}}, {"quantity": "largest rise", "definition": "Each method's own largest rise from one state to a later one, between the reactants and the products, among the states that it calculated. In r²SCAN+rVV10 it's from the adsorbed complex to the saddle.", "eV": {"r²SCAN+rVV10": 0.35, "HSE06-D3(BJ)": 0.35, "rev-vdW-DF2": 0.28, "RPBE": 1.91, "ωB97M-V": 0.44, "r²SCAN+rVV10 on a finer k-mesh": 0.28, "r²SCAN+rVV10 in VASP": 0.34}, "agreement": "The slab's 4 methods with dispersion span 0.16 eV, or 46% of r²SCAN+rVV10's value.", "zero_point_term_to_add_eV": {"r²SCAN+rVV10": -0.09}}, {"quantity": "adsorption energy", "definition": "The energy of the adsorbed complex less that of the reactants apart. It's negative where the gas binds, before it reacts. Only places near the reacting sites were searched.", "eV": {"r²SCAN+rVV10": -1.07, "HSE06-D3(BJ)": -1.33, "rev-vdW-DF2": -0.82, "RPBE": 1.48, "ωB97M-V": -1.11, "r²SCAN+rVV10 on a finer k-mesh": -1.01, "r²SCAN+rVV10 in VASP": -1.12}, "agreement": "The slab's 4 methods with dispersion agree on the sign, and span 0.51 eV, or 48% of r²SCAN+rVV10's value. RPBE, without dispersion, has the opposite sign to r²SCAN+rVV10."}, {"quantity": "reaction energy", "definition": "The energy of the products apart less that of the reactants apart. It's negative where the step releases energy. The surface after was relaxed from this path's end, and may not be in its lowest form.", "eV": {"r²SCAN+rVV10": -1.98, "HSE06-D3(BJ)": -2.3, "rev-vdW-DF2": -1.72, "RPBE": -0.05, "ωB97M-V": -2.16, "r²SCAN+rVV10 on a finer k-mesh": -1.98, "r²SCAN+rVV10 in VASP": -2.04}, "agreement": "The slab's 4 methods with dispersion agree on the sign, and span 0.58 eV, or 29% of r²SCAN+rVV10's value. RPBE, without dispersion, has the same sign as r²SCAN+rVV10."}, {"quantity": "reaction energy to the lowest product found", "definition": "The same equation's energy, to the lowest product of a separate search over sites and conformers, which a learned potential proposed and DFT relaxed. No path to that product was calculated. This case's series take this value. Its route or site, before it relaxed: at an OH bonded to three Mg, with the proton of a neighbour, an OH bonded to three Mg. In it O91 is bonded to Hf109, Mg79, Mg80 and Mg77; O94 is bonded to H103, Mg83, Mg79, Mg82 and Hf109; H103 is bonded to O94; Hf109 is bonded to O91, N129, N120, N138, O94 and O95.", "eV": {"r²SCAN+rVV10": -2.05, "HSE06-D3(BJ)": -2.36, "rev-vdW-DF2": -1.79, "RPBE": -0.12, "ωB97M-V": -2.21, "r²SCAN+rVV10 on a finer k-mesh": -2.05, "r²SCAN+rVV10 in VASP": -2.11}, "agreement": "The slab's 4 methods with dispersion agree on the sign, and span 0.57 eV, or 28% of r²SCAN+rVV10's value. RPBE, without dispersion, has the same sign as r²SCAN+rVV10."}, {"quantity": "reaction energy before anything leaves", "definition": "The energy of the path's end less that of the reactants apart.", "eV": {"r²SCAN+rVV10": -1.98, "HSE06-D3(BJ)": -2.22, "rev-vdW-DF2": -1.66, "RPBE": 0.98, "ωB97M-V": -2.1, "r²SCAN+rVV10 on a finer k-mesh": -1.99, "r²SCAN+rVV10 in VASP": -2.04}, "agreement": "The slab's 4 methods with dispersion agree on the sign, and span 0.56 eV, or 28% of r²SCAN+rVV10's value. RPBE, without dispersion, has the opposite sign to r²SCAN+rVV10."}, {"quantity": "desorption energy of what leaves", "definition": "The energy of the products apart less that of the path's end. It includes the surface's relaxation afterwards, and no barrier to it was searched for.", "eV": {"r²SCAN+rVV10": 0.01, "HSE06-D3(BJ)": -0.08, "rev-vdW-DF2": -0.06, "RPBE": -1.03, "ωB97M-V": -0.06, "r²SCAN+rVV10 on a finer k-mesh": 0.01, "r²SCAN+rVV10 in VASP": 0.0}, "agreement": "The slab's 4 methods with dispersion lie on both sides of zero, and span 0.09 eV."}], "rate_constants": {"about": "log₁₀ of rates in s⁻¹ over one saddle at one site, by harmonic transition-state theory. Each takes its method's energies, and r²SCAN+rVV10's quantum vibrations of the atoms that the zero-point terms cover, with those under 50 cm⁻¹ raised to that. The spread is that of the methods with dispersion. It isn't the whole error, since tunnelling, other paths, anharmonic motion and the other atoms' entropy are left out. None is given where a barrier is too low for the theory, or from a molecule that the method binds by under 3kT. They haven't been checked against measurements, and aren't rates of growth or etching.", "tables": [{"of": "From the adsorbed complex over the saddle. The molecule can desorb instead, so this doesn't rank gases by how readily they react.", "rates": [{"celsius": 100, "log10_per_second": {"r²SCAN+rVV10": 9.0, "HSE06-D3(BJ)": 8.9, "rev-vdW-DF2": 10.0, "RPBE": null, "ωB97M-V": 7.8}, "spread_in_decades": 2.2}, {"celsius": 200, "log10_per_second": {"r²SCAN+rVV10": 9.7, "HSE06-D3(BJ)": 9.6, "rev-vdW-DF2": 10.4, "RPBE": null, "ωB97M-V": 8.7}, "spread_in_decades": 1.7}, {"celsius": 300, "log10_per_second": {"r²SCAN+rVV10": 10.1, "HSE06-D3(BJ)": 10.0, "rev-vdW-DF2": 10.7, "RPBE": null, "ωB97M-V": 9.3}, "spread_in_decades": 1.4}, {"celsius": 400, "log10_per_second": {"r²SCAN+rVV10": 10.4, "HSE06-D3(BJ)": 10.3, "rev-vdW-DF2": 10.9, "RPBE": null, "ωB97M-V": 9.7}, "spread_in_decades": 1.2}]}]}, "states": {"about": "All of these are r²SCAN+rVV10's, unless a key names another method. An atom's number is its place in the cell, and a bonded neighbour is any atom within about 1.3 times the sum of the covalent radii, which at a saddle can be a mere contact. Energies count from the surface before the step, with any arriving gas far away. An imaginary wavenumber is from DFT's curvature along a direction that the optimiser's model gave, so its size is a lower limit. Stiff vibrations are the harmonic ones above 1300 cm⁻¹, of the atoms around the reacting bonds alone. A slab's gap and edges are those of the whole thin slab at its k-points, surface states and underside included, so they aren't the material's own. Where a molecule has no bound empty level, its LUMO is a state of its box. The dipole is the whole cell's, and is positive where its positive end is on top.", "in_order": [{"state": "the surface before the step", "is": "a minimum", "lengths_Å": {"O94–H106": 0.95, "H103–O94": 3.12, "O91–H103": 0.95}, "stiff_vibrations_per_cm": [3932, 3933], "bonded_neighbours_Å": {"O91": "H103 0.95, Mg80 2.02, Mg79 2.02, Mg77 2.02", "O94": "H106 0.95, Mg83 2.02, Mg82 2.02, Mg79 2.02", "H103": "O91 0.95", "H106": "O94 0.95"}, "bader_charges_e": {"O91": -1.43, "O94": -1.43, "H103": 0.54, "H106": 0.54}, "gap_eV": {"r²SCAN+rVV10": 3.25, "HSE06-D3(BJ)": 3.86}, "band_edges_from_the_vacuum_eV": {"r²SCAN+rVV10": {"highest_filled": -3.82, "lowest_empty": -0.57}, "HSE06-D3(BJ)": {"highest_filled": -4.51, "lowest_empty": -0.66}}, "dipole_e_Å": 0.0}, {"state": "the arriving gas", "is": "a molecule of HfC₈H₂₄N₄", "lengths_Å": {"Hf109–N120": 2.04}, "bonded_neighbours_Å": {"Hf109": "N111 2.03, N129 2.03, N138 2.04, N120 2.04", "N120": "C119 1.44, C121 1.45, Hf109 2.04"}, "bader_charges_e": {"Hf109": 2.4, "N120": -1.27}, "homo_lumo_gap_eV": {"r²SCAN+rVV10": 4.44, "HSE06-D3(BJ)": 4.79}}, {"state": "the adsorbed complex", "is": "a minimum off the path, the lowest that was found with the gas whole, which may lie at another site", "energy_eV": -1.07, "lengths_Å": {"Hf109–N120": 2.11, "Hf109–O91": 2.37, "Hf109–H103": 2.54}, "stiff_vibrations_per_cm": [3572, 3924], "bonded_neighbours_Å": {"O91": "H103 0.97, Mg77 2.26, Mg79 2.27, Mg80 2.33, Hf109 2.37", "H103": "O91 0.97", "Hf109": "N129 2.07, N138 2.08, N111 2.10, N120 2.11, O91 2.37", "N120": "C121 1.45, C119 1.45, Hf109 2.11"}, "bader_charges_e": {"O91": -1.44, "H103": 0.57, "Hf109": 2.47, "N120": -1.24, "sum over the atoms from the gas": 0.02}, "gap_eV": {"r²SCAN+rVV10": 2.39, "HSE06-D3(BJ)": 2.84}, "dipole_e_Å": -0.67}, {"state": "the path's start", "is": "a minimum", "energy_eV": -1.03, "lengths_Å": {"H106–N120": 1.95, "Hf109–O91": 2.11, "O94–H106": 0.97, "H103–O94": 1.91, "Hf109–N120": 2.21, "O91–H103": 0.99}}, {"state": "the saddle", "is": "a saddle", "energy_eV": -0.72, "lengths_Å": {"H106–N120": 1.21, "Hf109–O91": 2.05, "O94–H106": 1.3, "H103–O94": 1.55, "Hf109–N120": 2.43, "O91–H103": 1.05}, "angles_deg": {"O94–H106–N120": 170, "Hf109–N120–H106": 102, "N120–Hf109–O91": 84, "H103–O91–Hf109": 101}, "imaginary_wavenumber_per_cm": 540, "stiff_vibrations_per_cm": [1450, 1569, 1603, 2229], "bonded_neighbours_Å": {"O91": "H103 1.05, Hf109 2.05, Mg80 2.23, Mg79 2.35, Mg77 2.54", "O94": "Mg79 1.98, Mg83 2.00, Mg82 2.06", "H103": "O91 1.05, Mg79 1.98", "H106": "N120 1.21", "Hf109": "O91 2.05, N111 2.05, N129 2.07, N138 2.14, N120 2.43", "N120": "H106 1.21, C119 1.46, C121 1.46, Hf109 2.43"}, "bader_charges_e": {"O91": -1.41, "O94": -1.53, "H103": 0.59, "H106": 0.54, "Hf109": 2.51, "N120": -1.2}, "gap_eV": {"r²SCAN+rVV10": 2.58, "HSE06-D3(BJ)": 3.05}, "dipole_e_Å": -0.57, "other_bonds_since_the_reactants": "Mg77–O91 parted"}, {"state": "the path's end", "is": "a minimum", "energy_eV": -1.98, "lengths_Å": {"H106–N120": 1.04, "Hf109–O91": 1.94, "O94–H106": 1.79, "H103–O94": 0.96, "Hf109–N120": 2.47, "O91–H103": 3.71}, "stiff_vibrations_per_cm": [1315, 1528, 3136, 3801], "bonded_neighbours_Å": {"O91": "Hf109 1.94, Mg80 2.13, Mg79 2.13, Mg77 2.14", "O94": "H103 0.96, Mg82 2.03, Mg79 2.05, Mg83 2.06", "H103": "O94 0.96", "H106": "N120 1.04", "Hf109": "O91 1.94, N111 2.08, N129 2.12, N138 2.16, N120 2.47", "N120": "H106 1.04, C119 1.47, C121 1.47, Hf109 2.47"}, "bader_charges_e": {"O91": -1.47, "O94": -1.45, "H103": 0.57, "H106": 0.45, "Hf109": 2.51, "N120": -1.14}, "gap_eV": {"r²SCAN+rVV10": 2.64, "HSE06-D3(BJ)": 3.11}, "dipole_e_Å": -0.51}, {"state": "the surface after the step", "is": "a minimum", "lengths_Å": {"Hf109–O91": 1.99, "H103–O94": 0.96, "O91–H103": 3.16}, "stiff_vibrations_per_cm": [3900], "bonded_neighbours_Å": {"O91": "Hf109 1.99, Mg77 2.02, Mg80 2.04, Mg79 2.10", "O94": "H103 0.96, Mg79 2.00, Mg83 2.01, Mg82 2.01", "H103": "O94 0.96", "Hf109": "O91 1.99, O92 2.30, O89 2.37, N129 2.08, N111 2.11, N138 2.21"}, "bader_charges_e": {"O91": -1.52, "O94": -1.45, "H103": 0.56, "Hf109": 2.59}, "gap_eV": {"r²SCAN+rVV10": 1.97, "HSE06-D3(BJ)": 2.44}, "band_edges_from_the_vacuum_eV": {"r²SCAN+rVV10": {"highest_filled": -4.4, "lowest_empty": -2.43}, "HSE06-D3(BJ)": {"highest_filled": -5.0, "lowest_empty": -2.57}}, "dipole_e_Å": -0.95, "other_bonds_since_the_reactants": "O89–Hf109 and O92–Hf109 formed"}, {"state": "the leaving gas", "is": "a molecule of C₂H₇N", "lengths_Å": {"H106–N120": 1.01}, "stiff_vibrations_per_cm": [1477, 3512], "bonded_neighbours_Å": {"H106": "N120 1.01", "N120": "H106 1.01, C119 1.45, C121 1.45"}, "bader_charges_e": {"H106": 0.34, "N120": -1.03}, "homo_lumo_gap_eV": {"r²SCAN+rVV10": 5.15, "HSE06-D3(BJ)": 5.6}}]}, "structures": {"about": "Positions in Å of the reacting groups and the atoms that hold them, with the vacuum along +z. The slab is periodic in its plane, so two bonded atoms may be printed a cell apart. The minima and saddles are r²SCAN+rVV10's.", "the path's start": "Mg77 1.69 5.94 12.85; Mg79 4.29 4.37 12.76; Mg80 4.28 7.47 12.87; Mg82 6.84 2.98 12.90; Mg83 6.86 5.93 12.89; O91 3.58 5.96 14.35; O94 5.91 4.49 13.93; H103 4.54 5.73 14.40; H106 5.78 4.42 14.89; Hf109 3.28 5.88 16.44; C110 4.47 7.19 18.82; N111 4.32 7.39 17.39; C112 4.90 8.64 16.99; H113 5.53 7.30 19.13; H114 3.88 7.91 19.41; H115 4.17 6.18 19.11; H116 4.44 9.51 17.48; H117 4.81 8.79 15.91; H118 5.98 8.69 17.24; C119 5.16 3.28 17.05; N120 5.11 4.69 16.71; C121 6.42 5.25 17.03; H122 5.33 3.12 18.13; H123 4.23 2.77 16.80; H124 5.99 2.76 16.53; H125 6.46 6.31 16.79; H126 7.23 4.74 16.48; H127 6.66 5.14 18.10; C128 1.77 3.03 16.89; N129 2.17 4.35 17.30; C130 1.81 4.57 18.69; H131 2.06 2.83 15.86; H132 0.67 2.90 16.97; H133 2.21 2.23 17.52; H134 1.97 5.61 18.98; H135 0.74 4.35 18.86; H136 2.38 3.93 19.38; C137 0.12 6.56 16.91; N138 1.45 7.07 16.67; C139 1.43 8.48 17.00; H140 0.06 5.49 16.69; H141 -0.20 6.70 17.96; H142 -0.64 7.08 16.29; H143 1.19 8.65 18.06; H144 2.38 8.96 16.80; H145 0.65 9.02 16.43", "the saddle": "Mg77 1.69 5.93 12.84; Mg79 4.30 4.36 12.73; Mg80 4.29 7.45 12.89; Mg82 6.80 3.04 12.95; Mg83 6.84 5.91 12.91; O91 3.69 5.91 14.39; O94 5.84 4.54 13.97; H103 4.66 5.49 14.33; H106 5.64 4.43 15.25; Hf109 3.36 5.84 16.41; C110 4.61 7.10 18.89; N111 4.44 7.24 17.46; C112 5.04 8.46 16.99; H113 5.67 7.22 19.18; H114 4.03 7.85 19.45; H115 4.30 6.11 19.23; H116 4.64 9.35 17.51; H117 4.88 8.60 15.92; H118 6.13 8.48 17.17; C119 5.34 3.17 16.99; N120 5.39 4.52 16.44; C121 6.59 5.17 16.95; H122 5.14 3.17 18.07; H123 4.55 2.57 16.53; H124 6.30 2.64 16.84; H125 6.71 6.16 16.50; H126 7.49 4.58 16.70; H127 6.57 5.29 18.03; C128 2.00 2.94 16.93; N129 2.41 4.26 17.34; C130 2.01 4.50 18.71; H131 2.24 2.75 15.89; H132 0.91 2.81 17.05; H133 2.46 2.14 17.55; H134 2.16 5.55 18.99; H135 0.95 4.29 18.87; H136 2.58 3.88 19.43; C137 0.23 6.44 16.91; N138 1.56 6.97 16.68; C139 1.52 8.38 17.00; H140 0.19 5.36 16.73; H141 -0.10 6.60 17.95; H142 -0.52 6.92 16.27; H143 1.24 8.56 18.05; H144 2.49 8.86 16.84; H145 0.78 8.92 16.38", "the path's end": "Mg77 1.71 5.94 12.90; Mg79 4.30 4.48 12.93; Mg80 4.25 7.40 12.93; Mg82 6.85 2.94 12.84; Mg83 6.85 5.95 12.82; O91 3.40 5.93 14.21; O94 6.06 4.44 13.97; H103 6.83 4.54 14.55; H106 5.25 4.23 15.56; Hf109 3.17 5.94 16.14; C110 4.35 7.14 18.55; N111 4.36 7.34 17.11; C112 5.04 8.57 16.80; H113 5.35 7.24 18.98; H114 3.70 7.86 19.07; H115 3.99 6.14 18.81; H116 4.60 9.44 17.33; H117 4.99 8.78 15.73; H118 6.10 8.54 17.10; C119 4.93 3.23 17.32; N120 5.11 4.47 16.55; C121 6.37 5.11 16.96; H122 4.64 3.46 18.35; H123 4.14 2.63 16.89; H124 5.85 2.64 17.34; H125 6.55 6.01 16.38; H126 7.22 4.42 16.83; H127 6.32 5.39 18.02; C128 1.67 3.06 16.77; N129 2.10 4.39 17.11; C130 1.74 4.65 18.50; H131 1.95 2.81 15.75; H132 0.57 2.96 16.85; H133 2.09 2.29 17.45; H134 1.88 5.69 18.76; H135 0.68 4.41 18.68; H136 2.32 4.03 19.20; C137 0.10 6.69 16.85; N138 1.44 7.16 16.62; C139 1.49 8.55 17.02; H140 -0.01 5.64 16.58; H141 -0.20 6.79 17.91; H142 -0.64 7.27 16.27; H143 1.23 8.69 18.08; H144 2.48 8.99 16.86; H145 0.75 9.16 16.45"}, "notes_on_the_results": {"doubts": ["What leaves is still bonded at the path's end (Hf109–N120), yet its leaving costs little or nothing. The surface's rearrangement afterwards probably hides that cost, so the desorption energy and the largest rise may be far too low.", "In the saddle the molecule comes within 2.7 Å of its periodic image, so the values are those of a crowded layer."]}, "run_times": ["search for the step's paths with the learned potential PET-MAD and D3(BJ) (145 atoms): 9,033 s on 16 vCPUs (AMD EPYC).", "first guesses at the step's saddles with the learned potential PET-MAD and D3(BJ) (145 atoms): 979 s on 16 vCPUs (AMD EPYC).", "searches for saddles and their ends with a learned potential, and not DFT, 3 runs (145 atoms): 28 to 358 s each on one shared H100.", "relaxations with a learned potential, and not DFT, 2 runs (135 to 145 atoms): 31 to 51 s each on one shared H100.", "checks of the proposed structures with the learned potential PET-MAD and D3(BJ), 2 runs (145 atoms): 68 to 4,052 s each on 8 vCPUs (AMD EPYC, Intel Xeon).", "r²SCAN+rVV10 relaxation in our DFT code, with the learned potential PET-MAD choosing the steps, 10 runs (108 to 145 atoms): 26 to 157 s each on 16 vCPUs (AMD EPYC, Intel Xeon).", "r²SCAN+rVV10 single point in our DFT code, with a search for lower electronic states, 15 runs (108 to 145 atoms): 30 to 153 s each on 16 vCPUs (AMD EPYC, Intel Xeon).", "r²SCAN+rVV10 relaxation of a molecule in our DFT code, with the learned potential PET-MAD choosing the steps (37 atoms): 97 s on 16 vCPUs (AMD EPYC).", "r²SCAN+rVV10 single point of a molecule in our DFT code, with a search for lower electronic states, 2 runs (37 atoms): 53 to 132 s each on 16 vCPUs (AMD EPYC, Intel Xeon).", "r²SCAN+rVV10 search for saddles and their ends in our DFT code, with the learned potential PET-MAD choosing the steps (145 atoms): 1,172 s on 16 vCPUs (AMD EPYC).", "search for the lowest product with the learned potential PET-MAD and D3(BJ) (145 atoms): 541 s on 16 vCPUs (AMD EPYC).", "r²SCAN+rVV10 relaxation of a molecule in our DFT code, with the learned potential PET-MAD choosing the steps, 2 runs (10 atoms): 19 to 26 s each on 8 vCPUs (AMD EPYC).", "r²SCAN+rVV10 single point of a molecule in our DFT code, with a search for lower electronic states, 3 runs (10 atoms): 18 to 25 s each on 8 vCPUs (AMD EPYC).", "rev-vdW-DF2 single point in our DFT code, with a search for lower electronic states, 2 runs (108 to 135 atoms): 26 to 41 s each on 16 vCPUs (AMD EPYC).", "RPBE single point in our DFT code, with a search for lower electronic states, 2 runs (108 to 135 atoms): 18 to 24 s each on 16 vCPUs (AMD EPYC).", "HSE06-D3(BJ) single point in our DFT code, with a search for lower electronic states, 2 runs (108 to 135 atoms): 12 s each on one H200.", "ωB97M-V single point in our DFT code, with a search for lower electronic states, 2 runs (108 to 135 atoms): 17 to 26 s each on one H200.", "rev-vdW-DF2 single point of a molecule in our DFT code, with a search for lower electronic states (37 atoms): 39 s on 16 vCPUs (AMD EPYC).", "RPBE single point of a molecule in our DFT code, with a search for lower electronic states (37 atoms): 22 s on 16 vCPUs (AMD EPYC).", "HSE06-D3(BJ) single point of a molecule in our DFT code, with a search for lower electronic states (37 atoms): 14 s on one H200.", "ωB97M-V single point of a molecule in our DFT code, with a search for lower electronic states (37 atoms): 29 s on one H200.", "rev-vdW-DF2 single point of a molecule in our DFT code, with a search for lower electronic states (10 atoms): 24 s on 8 vCPUs (Intel Xeon).", "RPBE single point of a molecule in our DFT code, with a search for lower electronic states (10 atoms): 9 s on 8 vCPUs (AMD EPYC).", "HSE06-D3(BJ) single point of a molecule in our DFT code, with a search for lower electronic states (10 atoms): 15 s on 8 vCPUs (AMD EPYC).", "ωB97M-V single point of a molecule in our DFT code, with a search for lower electronic states (10 atoms): 46 s on 8 vCPUs (AMD EPYC).", "rev-vdW-DF2 single points on 4 structures in our DFT code, with a search for lower electronic states (145 atoms): 241 s on 16 vCPUs (AMD EPYC).", "RPBE single points on 4 structures in our DFT code, with a search for lower electronic states (145 atoms): 122 s on 16 vCPUs (AMD EPYC).", "HSE06-D3(BJ) single points on 4 structures in our DFT code, with a search for lower electronic states (145 atoms): 44 s on one H200.", "ωB97M-V single points on 4 structures in our DFT code, with a search for lower electronic states (145 atoms): 77 s on one H200.", "r²SCAN+rVV10 single points on 4 structures in our DFT code, with a search for lower electronic states (145 atoms): 514 s on 16 vCPUs (AMD EPYC).", "r²SCAN+rVV10 force constants by finite differences in our DFT code, 6 runs (37 to 145 atoms): 320 to 763 s each on 16 vCPUs (AMD EPYC).", "r²SCAN+rVV10 force constants by finite differences in our DFT code (10 atoms): 63 s on 8 vCPUs (AMD EPYC)."]}